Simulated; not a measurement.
{"formula": "MgAl2Te4", "space_group": "I-42m", "property": "spin–orbit splittings at the band edges", "method": {"name": "r²SCAN with spin–orbit coupling", "program": "dft", "known_error": "In our tests on 11 semiconductors with no atom heavier than tellurium, r²SCAN's split-off energies were typically 5% under the measured ones (in Carrier and Wei, arXiv:cond-mat/0403409), while its gaps are usually too narrow, and its spin splittings have had only one test against measurement (Sakano et al., arXiv:1205.3005)."}, "notes": ["The bands, and so the gap, were made self-consistent with spin–orbit coupling, with no atom moved.", "The remaining notes are on the crystal's structure and ground state.", "The gap in r²SCAN+rVV10 is typically 20 to 30% too narrow, by our tests.", "With spin–orbit coupling a gap in r²SCAN+rVV10 is usually too narrow, so it needn't be nearer the real one than the gap without."], "caution": "The crystal's structure or ground state is in some doubt; see the notes after the results.", "structure": {"cell": {"a": 5.959, "c": 12.593}, "sites": [["Mg", "2a", 0, 0, 0], ["Al", "4d", 0, 0.5, 0.25], ["Te", "8i", 0.2279, 0.2279, 0.3759]], "relaxed_in": "r²SCAN+rVV10", "starting_structure": "a calculated one from the Alexandria database"}, "values": {"r²SCAN_gap_without_the_coupling_eV": 1.98, "r²SCAN_gap_with_the_coupling_eV": 1.76, "valence_top_at": "Γ", "conduction_bottom_at": "Γ", "valence_spin_splitting_meV": 0, "valence_spin_splitting_coefficient_α_eV_Å": 0.07, "conduction_spin_splitting_meV": 0, "conduction_spin_splitting_coefficient_α_eV_Å": 0.25}, "ground_state": {"method": "r²SCAN+rVV10", "program": "dft", "energy_above_hull_meV_per_atom": 17, "magnetic_order": "none"}, "notes_on_the_results": {"notes": ["Without the coupling, neither edge is a threefold level that lies clear of the other bands, so no split-off energy is given.", "Spins at the valence edge: the band's two branches lie within 1 meV of each other. Near Γ they part by 2αk, with a linear coefficient α of 0.07 eV Å across [0 0 1] and next to nothing along it. The two branches carry next to no spin.", "Spins at the conduction edge: the band's two branches lie within 1 meV of each other. Near Γ they part by 2αk, with a linear coefficient α of 0.25 eV Å across [0 0 1] and next to nothing along it. The spins turn the opposite way to k as k goes round the point, in Dresselhaus's pattern. Their component along any one axis makes up at most 50% of their squared length, with each direction of k weighted by its splitting squared. Rashba's pattern makes up 0% of the spins' squared length, with the same weights.", "The remaining notes are on the crystal's structure and ground state.", "The crystal lies 17 meV per atom above another structure of this formula, one built by analogy with a form of ZnAl₂Te₄, in space group I-4."]}, "run_times": {"this_property": ["r²SCAN single point, 2 runs (7 atoms): 10 s (75 k-points) and 13 s (200 k-points) on 4 vCPUs (AMD EPYC).", "r²SCAN single point with band energies, 2 runs (7 atoms, 75 k-points): 11 s (bands at 28 k-points) and 16 s (bands at 50 k-points) on 4 vCPUs (AMD EPYC).", "r²SCAN+SOC single point with band energies (7 atoms, 75 k-points, with a search for the band edges over many further k-points): 18 s on 16 vCPUs (AMD EPYC).", "Together these used 8.1 vCPU-minutes."]}}